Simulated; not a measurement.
{"formula": "Ba2SrSn2O7", "space_group": "I4/mmm", "property": "band gap", "method": {"name": "HSE06, without phonons or spin–orbit coupling, but for the values that name the coupling", "program": "dft", "known_error": "In our tests on 31 oxides and halides of Zn, Cd, Ga, In, Ge, Sn or Sb, HSE06's gap was nearly always narrower than the measured one, by 0.55 eV on average."}, "notes": ["The change that spin–orbit coupling makes to the gap is from HSE06 made self-consistent with it.", "Coordinates of k are in the reciprocal axes of the conventional cell."], "values": {"band_gap_eV": 3.81, "gap_type": "indirect", "valence_top_at": "zone-boundary point k = (0.5, 0.5, 0)", "conduction_bottom_at": "Γ", "least_direct_gap_eV": 4.23, "least_direct_gap_at": "Γ", "band_gap_with_spin_orbit_eV": 3.82, "least_direct_gap_with_spin_orbit_eV": 4.16}, "structure": {"cell": {"a": 4.114, "c": 21.417}, "sites": [["Ba", "4e", 0, 0, 0.1844], ["Sr", "2a", 0, 0, 0], ["Sn", "4e", 0, 0, 0.4052], ["O", "2b", 0, 0, 0.5], ["O", "4e", 0, 0, 0.3087], ["O", "8g", 0, 0.5, 0.0921]], "relaxed_in": "r²SCAN", "starting_structure": "a calculated one, made by putting other elements into a structure from the Materials Project or the Crystallography Open Database and relaxing it with the learned potential PET-OMat"}, "ground_state": {"method": "r²SCAN", "program": "dft", "energy_above_hull_meV_per_atom": 15, "band_gap_eV": 2.87, "band_gap_with_spin_orbit_eV": 2.87, "magnetic_order": "none"}, "run_times": {"this_property": ["HSE06 single point with band energies, 2 runs (12 atoms): 12 s (25 k-points, bands at 2 k-points) and 20 s (64 k-points, bands at 3 k-points) on 16 vCPUs (AMD EPYC).", "HSE06+SOC single point with band energies (12 atoms, 25 k-points, bands at 2 k-points): 45 s on 16 vCPUs (AMD EPYC 9R45).", "Together these used 21 vCPU-minutes."]}}